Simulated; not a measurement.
{"formula": "RbScO2", "space_group": "R-3m", "property": "spin–orbit splittings at the band edges", "method": {"name": "r²SCAN with spin–orbit coupling", "program": "dft", "known_error": "In our tests on 11 semiconductors with no atom heavier than tellurium, r²SCAN's split-off energies were typically 5% under the measured ones (in Carrier and Wei, arXiv:cond-mat/0403409), while its gaps are usually too narrow, and its spin splittings have had only one test against measurement (Sakano et al., arXiv:1205.3005)."}, "notes": ["The bands, and so the gap, were made self-consistent with spin–orbit coupling, with no atom moved.", "The crystal has an inversion, which with time reversal keeps every level twofold, so no band's spins are split.", "Coordinates of k are in the reciprocal axes of the conventional cell.", "The remaining notes are on the crystal's structure and ground state.", "The gap in r²SCAN is typically 20 to 30% too narrow, by our tests."], "values": {"r²SCAN_gap_without_the_coupling_eV": 3.84, "r²SCAN_gap_with_the_coupling_eV": 3.83, "valence_top_at": "Γ", "conduction_bottom_at": "zone-boundary point k = (0, 0.5, 1)", "valence_spin_splitting_meV": 0, "valence_spin_splitting_coefficient_α_eV_Å": 0, "conduction_spin_splitting_meV": 0, "conduction_spin_splitting_coefficient_α_eV_Å": 0}, "structure": {"cell": {"a": 3.25, "c": 19.21}, "sites": [["Rb", "3a", 0, 0, 0], ["Sc", "3b", 0, 0, 0.5], ["O", "6c", 0, 0, 0.2226]], "relaxed_in": "r²SCAN", "starting_structure": "a calculated one from the Materials Project"}, "ground_state": {"method": "r²SCAN", "program": "dft", "energy_above_hull_meV_per_atom": 0, "magnetic_order": "none"}, "notes_on_the_results": {"notes": ["Without the coupling, the valence edge at Γ has three levels within 49 meV. With it, the second pair of levels there lies 19 meV lower than the first, and the third 75 meV lower. The closest fit to one threefold level has a split-off energy of 46 meV. That doesn't count as a value, since unrelated levels can fit so small an energy by chance.", "Without the coupling, the conduction edge isn't a threefold level that lies clear of the other bands, so it gets no split-off energy."]}, "run_times": {"this_property": ["r²SCAN+SOC single point with band energies (4 atoms, 196 k-points, with a search for the band edges over many further k-points): 10 s on 4 vCPUs (AMD EPYC)."]}}